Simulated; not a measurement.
{"formula": "Ti6NbIn5", "space_group": "Cmmm", "property": "a calculation that gave no result", "of": {"calculation": "magnetocrystalline anisotropy", "settings": {"functional": "r2SCAN", "self-consistent": false}}, "method": {"name": "magnetocrystalline anisotropy, for the crystal as relaxed in r²SCAN", "program": "dft"}, "notes": ["The remaining notes are on the crystal's structure and ground state.", "r²SCAN can give a metal moments that are too large, or that the real one lacks, and can choose the wrong order."], "structure": {"cell": {"a": 4.212, "b": 12.954, "c": 8.316}, "sites": [["Ti", "4k", 0, 0, 0.2325], ["Ti", "8n", 0, 0.3347, 0.2448], ["Nb", "2b", 0.5, 0, 0], ["In", "2c", 0.5, 0, 0.5], ["In", "4i", 0, 0.165, 0], ["In", "4j", 0, 0.1656, 0.5]], "relaxed_in": "r²SCAN", "starting_structure": "a calculated one from the Alexandria database"}, "ground_state": {"method": "r²SCAN", "program": "dft", "energy_above_hull_meV_per_atom": 40, "magnetic_order": "antiferromagnetic"}, "notes_on_the_results": {"notes": ["The anisotropy is not settled, since the spins' response to spin–orbit coupling could not be solved."]}, "run_times": {"this_calculation": ["r²SCAN single point with force-theorem magnetic anisotropy, stopped by an error (12 atoms, 162 k-points, spin-polarised): 98 s on 16 vCPUs (AMD EPYC)."]}}